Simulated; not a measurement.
{"title": "2 Sb (top layer) → Sb₂(g) + a dimer vacancy, at the two atoms of one dimer (bare Sb and bare Sb) on GaAs(001)-β2(2×4)", "sort": "desorption of a group V dimer", "process": "epitaxy on GaAs from the vapour, or its doping, pretreatment or contamination", "equation": "2 Sb (top layer) → Sb₂(g) + a dimer vacancy", "surface": "GaAs(001)-β2(2×4): two As dimers on top and one in a trench. It is clean. The site is the two atoms of one dimer (Sb and Sb), which are bare. That dimer is a top one.", "series": [{"series": "desorption of a group V dimer, as the reaction changes (crystal: GaAs; face: (001)-β2(2×4); cover of the other sites: none; site: the two atoms of one dimer)", "what_changes": "the reaction", "here": "2 Sb (top layer) → Sb₂(g) + a dimer vacancy, at the two atoms of one dimer (bare Sb and bare Sb)"}], "method": {"slab": "The slab has 7 atomic layers, and was built at the bulk's r²SCAN+rVV10 lattice constants. Its lowest two layers are held, as is the underside's ending of H on three dangling bonds in four. The top's reconstruction and cover were chosen, and weren't tested against others. For this record DFT relaxed all but the 56 held atoms of the slab's 124 (Ga₄₄Sb₂As₅₄H₂₄), in a periodic cell of 15.97 by 15.97 Å at 90° (2.55 nm²) that is 25 Å high.", "dft": "Plane-wave PAW DFT in our DFT code, with a cutoff of 510 eV (around which the plane waves fade out), the single k-point (0.25, 0.25), Gaussian smearing of 0.02 eV and a dipole correction. Each gas is one molecule in a box, at the same cutoff. Structures were converged on r²SCAN+rVV10's own forces, to 0.03 eV/Å unless a doubt says otherwise, by our optimiser, in which a learned potential only chooses the next point. Each energy is then a single point with a search for lower electronic states, magnetic ones included. The values in HSE06-D3(BJ), rev-vdW-DF2, RPBE and ωB97M-V are such single points on r²SCAN+rVV10's structures, and not those methods' own minima or saddles. RPBE has no dispersion term, so can put a state that dispersion binds, as it does a large adsorbed molecule, far too high.", "search": "Paths were searched with the potential PET-MAD (PET-MAD-S 1.6, learned from r²SCAN without spin), with D3(BJ) added. From 1 choice of reacting atoms it relaxed 240 poses with the bonds half made, tried to climb from 1 of them to saddles, and drove the bonds from 78 other starts, and found 2 paths, repeats included. One of the lowest paths was then tried in DFT. A path, or another reaction altogether, may exist.", "zero_point_terms": "They are harmonic, from the vibrations of 14 atoms at and around the reacting bonds, with all the others held. Each is for r²SCAN+rVV10's own states, and needn't suit a method whose value is between others."}, "known_errors": ["This sort of step hasn't been checked against measurements. Where 17 of our saddles' energies from the gas were set against experiments, mostly for small molecules on silicon and metals, r²SCAN+rVV10 was off by 0.38 eV on average (70% of their mean size), and too low in 16. On the same structures the error was 0.30 eV (55%) in rev-vdW-DF2, 0.28 eV (51%) in RPBE.", "In 94 random steps of this kind, a second search with two to four times the tries found a path more than 0.1 eV lower, or one with no barrier, in 6, where barriers averaged 1.0 eV. Six slower ones hadn't ended, and neither search can find a mechanism that wasn't among its routes.", "On our structures, mostly of non-metals, VASP's single points repeated 133 of r²SCAN+rVV10's barriers to 0.008 eV on average (1% of their mean size), and 159 reaction energies to 0.012 eV (1%). A finer k-mesh moved such values by under 0.01 eV on average (under 1%), and by 0.17 eV at most.", "Energies are electronic ones, extrapolated to no smearing, with no zero-point, thermal or entropy terms and no spin–orbit coupling. They hold for this slab and coverage, and the slab's size wasn't varied for this case."], "reacting_bonds": {"where_the_product's_search_began": "the two atoms leave together", "bonds_to_break": ["Sb4–Ga13", "Sb4–Ga14", "Sb6–Ga17", "Sb6–Ga16"]}, "outcome": "No path for this step was found, so the barrier is unknown. One search ended thus: “What was to leave only moved into another bond.” The product is the lowest that a separate search with the potential found, relaxed by DFT.", "values": [{"quantity": "barrier", "definition": "No path was found.", "eV": null}, {"quantity": "reaction energy", "definition": "The energy of the products apart less that of the surface before the step. It's negative where the step releases energy. The surface after is the lowest of 2 relaxed forms.", "eV": {"r²SCAN+rVV10": 3.87, "HSE06-D3(BJ)": 4.37, "rev-vdW-DF2": 3.33, "RPBE": 2.63, "ωB97M-V": 4.02}, "agreement": "The slab's 4 methods with dispersion agree on the sign, and span 1.04 eV, or 27% of r²SCAN+rVV10's value. RPBE, without dispersion, has the same sign as r²SCAN+rVV10.", "zero_point_term_to_add_eV": {"r²SCAN+rVV10": -0.03}}], "notes": ["In ωB97M-V the atoms' moments differ much from r²SCAN+rVV10's in the leaving gas."], "states": {"about": "All of these are r²SCAN+rVV10's, unless a key names another method. An atom's number is its place in the cell, and a bonded neighbour is any atom within about 1.3 times the sum of the covalent radii, which at a saddle can be a mere contact. Energies count from the surface before the step, with any arriving gas far away. Bader's charges are left out where their basins were doubtful, and on a slab with covalent bonds between like atoms, where their signs can mislead. Löwdin's are on another scale, and are too positive by the electrons that their orbitals miss, as their mean shows. A slab's gap and edges are those of the whole thin slab at its k-points, surface states and underside included, so they aren't the material's own. Those points omit Γ, so they can overstate even the slab's gap, and serve only to compare states. Where a molecule has no bound empty level, its LUMO is a state of its box. The dipole is the whole cell's, and is positive where its positive end is on top.", "in_order": [{"state": "the surface before the step", "is": "a minimum", "energy_eV": 0.0, "lengths_Å": {"Sb4–Ga13": 2.71, "Sb4–Ga14": 2.58, "Sb6–Ga17": 2.57, "Sb6–Ga16": 2.71}, "bonded_neighbours_Å": {"Sb4": "Ga14 2.58, Ga13 2.71, Sb6 2.90", "Sb6": "Ga17 2.57, Ga16 2.71, Sb4 2.90", "Ga13": "As30 2.44, As26 2.52, As3 2.53, Sb4 2.71", "Ga14": "As31 2.42, As27 2.45, Sb4 2.58", "Ga16": "As30 2.44, As34 2.53, As5 2.53, Sb6 2.71", "Ga17": "As31 2.42, As35 2.45, Sb6 2.57"}, "loewdin_charges_e": {"Sb4": 0.11, "Sb6": 0.11, "Ga13": 0.0, "Ga14": 0.15, "Ga16": 0.0, "Ga17": 0.15, "mean of all atoms": 0.03}, "gap_eV": {"r²SCAN+rVV10": 1.59, "HSE06-D3(BJ)": 2.02}, "band_edges_from_the_vacuum_eV": {"r²SCAN+rVV10": {"highest_filled": -5.3, "lowest_empty": -3.71}, "HSE06-D3(BJ)": {"highest_filled": -5.52, "lowest_empty": -3.49}}, "dipole_e_Å": -0.76}, {"state": "the surface after the step", "is": "a minimum", "bonded_neighbours_Å": {"Ga13": "As30 2.44, As26 2.50, As3 2.50, Ga14 2.56", "Ga14": "As31 2.49, As27 2.51, Ga13 2.56", "Ga16": "As30 2.44, As34 2.50, As5 2.50, Ga17 2.55", "Ga17": "As31 2.49, As35 2.50, Ga16 2.55"}, "loewdin_charges_e": {"Ga13": 0.01, "Ga14": 0.2, "Ga16": 0.01, "Ga17": 0.2, "mean of all atoms": 0.03}, "gap_eV": {"r²SCAN+rVV10": 1.4, "HSE06-D3(BJ)": 1.82}, "band_edges_from_the_vacuum_eV": {"r²SCAN+rVV10": {"highest_filled": -5.17, "lowest_empty": -3.77}, "HSE06-D3(BJ)": {"highest_filled": -5.36, "lowest_empty": -3.54}}, "dipole_e_Å": -0.62, "other_bonds_since_the_reactants": "Ga13–Ga14 and Ga16–Ga17 formed"}, {"state": "the leaving gas", "is": "a molecule of Sb₂", "bonded_neighbours_Å": {"Sb4": "Sb6 2.48", "Sb6": "Sb4 2.48"}, "loewdin_charges_e": {"Sb4": 0.05, "Sb6": 0.05, "mean of all atoms": 0.05}, "homo_lumo_gap_eV": {"r²SCAN+rVV10": 2.58, "HSE06-D3(BJ)": 3.0}}]}, "structures": {"about": "Positions in Å of the reacting groups and the atoms that hold them, with the vacuum along +z. The slab is periodic in its plane, so two bonded atoms may be printed a cell apart. The minima and saddles are r²SCAN+rVV10's.", "the surface before the step": "As3 4.07 6.73 15.61; Sb4 8.05 6.53 15.89; As5 4.08 9.24 15.62; Sb6 8.05 9.43 15.91; Ga13 6.04 6.14 14.13; Ga14 9.55 6.09 13.85; Ga16 6.04 9.82 14.13; Ga17 9.54 9.88 13.86; As26 6.05 3.98 12.83; As27 10.09 3.97 12.75; As30 6.10 7.98 12.53; As31 10.14 7.99 12.47; As34 6.05 11.99 12.83; As35 10.10 11.99 12.75", "the surface after the step": "As3 4.52 6.73 15.54; As5 4.52 9.24 15.55; Ga13 6.32 6.09 13.92; Ga14 8.87 6.02 13.71; Ga16 6.32 9.88 13.93; Ga17 8.86 9.95 13.72; As26 6.05 3.91 12.73; As27 10.06 4.01 12.81; As30 6.15 7.99 12.39; As31 10.01 7.99 12.70; As34 6.05 12.05 12.73; As35 10.06 11.95 12.80"}, "run_times": ["relaxations with the learned potential PET-MAD and D3(BJ) (124 atoms): 40 s on 8 vCPUs (AMD EPYC).", "search for the step's paths with the learned potential PET-MAD and D3(BJ), 2 runs (124 atoms): 3,740 to 12,072 s each on 16 vCPUs (AMD EPYC).", "search for the lowest product with the learned potential PET-MAD and D3(BJ) (124 atoms): 172 s on 16 vCPUs (AMD EPYC).", "r²SCAN+rVV10 relaxation in our DFT code, with the learned potential PET-MAD choosing the steps, 6 runs (122 to 124 atoms): 64 to 377 s each on 16 vCPUs (AMD EPYC, Intel Xeon).", "r²SCAN+rVV10 single point in our DFT code, with a search for lower electronic states, 7 runs (122 to 124 atoms): 196 to 3,013 s each on 16 vCPUs (AMD EPYC, Intel Xeon).", "r²SCAN+rVV10 relaxation of a molecule in our DFT code, with the learned potential PET-MAD choosing the steps (2 atoms): 19 s on 8 vCPUs (AMD EPYC).", "r²SCAN+rVV10 single point of a molecule in our DFT code, with a search for lower electronic states (2 atoms): 27 s on 8 vCPUs (AMD EPYC).", "rev-vdW-DF2 single point of a molecule in our DFT code, with a search for lower electronic states (2 atoms): 24 s on 8 vCPUs (AMD EPYC).", "RPBE single point of a molecule in our DFT code, with a search for lower electronic states (2 atoms): 14 s on 8 vCPUs (AMD EPYC).", "HSE06-D3(BJ) single point of a molecule in our DFT code, with a search for lower electronic states (2 atoms): 26 s on 8 vCPUs (AMD EPYC).", "ωB97M-V single point of a molecule in our DFT code, with a search for lower electronic states (2 atoms): 174 s on 8 vCPUs (AMD EPYC).", "rev-vdW-DF2 single point in our DFT code, with a search for lower electronic states, 4 runs (122 to 124 atoms): 129 to 483 s each on 16 vCPUs (AMD EPYC, Intel Xeon).", "RPBE single point in our DFT code, with a search for lower electronic states, 4 runs (122 to 124 atoms): 134 to 252 s each on 16 vCPUs (AMD EPYC, Intel Xeon).", "HSE06-D3(BJ) single point in our DFT code, with a search for lower electronic states, 2 runs (122 to 124 atoms): 30 to 32 s each on one H200.", "ωB97M-V single point in our DFT code, with a search for lower electronic states, 2 runs (122 to 124 atoms): 84 to 86 s each on one H200.", "r²SCAN+rVV10 force constants by finite differences in our DFT code, 4 runs (122 to 124 atoms): 1,646 to 3,028 s each on 16 vCPUs (AMD EPYC, Intel Xeon).", "r²SCAN+rVV10 force constants by finite differences in our DFT code (2 atoms): 35 s on 8 vCPUs (AMD EPYC).", "r²SCAN+rVV10 search for saddles and their ends in our DFT code, with the learned potential PET-MAD choosing the steps (124 atoms): 35,692 s on 16 vCPUs (AMD EPYC).", "HSE06-D3(BJ) single point in our DFT code, with a search for lower electronic states, 2 runs (122 to 124 atoms): 35 to 36 s each on one H100.", "ωB97M-V single point in our DFT code, with a search for lower electronic states, 2 runs (122 to 124 atoms): 98 to 102 s each on one H100."]}